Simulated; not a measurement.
{"property": "XPS core-level shifts at a defect", "host": "bixbyite Y₂O₃", "formula": "Y2O3", "space_group": "Ia-3", "defect": "Hf on a site of Y next to a vacancy of O", "symbol": "Hf_Y–v_O(+1)", "charge": 1, "series": ["Core-level shifts of Hf in bixbyite Y₂O₃", "Core-level shifts of the host's atoms around a guest on a site of Y next to a vacancy of O in bixbyite Y₂O₃"], "method": "Every value is calculated by DFT, and not measured, in the plane-wave PAW program VASP 6.6.1. The cell has 160 sites, on a lattice from r²SCAN in our DFT code, with one mean-value k-point, a cutoff of 410 eV and the PAW files Hf_sv_GW, O and Y_sv. The start is the lowest state of this charge in an earlier search of many sites, shapes and spins, in r²SCAN and HSE06. Its relaxation is in the meta-GGA r²SCAN, as a closed shell. That state's bonds, charges and core levels are used to choose at most three atoms, within 5.5 Å of the defect. On that structure, r²SCAN, the screened hybrid HSE06 and the GGA PBEsol give each one's binding energy as the difference of two total energies (ΔSCF), without and with a whole core hole. Its electron leaves the cell, the valence electrons relax, and the atoms and the other core electrons are held. The hole has no spin, and there is no spin–orbit coupling. Such an energy holds a constant of the PAW file, so only its shift is given, from a reference in the same supercell. Our own code aligns each cell with the perfect one by its far atoms' core levels, and takes out the potential of a charged defect's images, as Kumagai and Oba's point charges (Phys. Rev. B 89, 195205) in the crystal's calculated static permittivity. Bader charges are from critic2, with the smooth valence density summed in the whole density's basins, so they can differ from all-electron ones. The warm-ups start from neutral atoms' density, which in a charged cell draws a harmless warning from VASP's mixer (BRMIX).", "definitions": "A positive shift is to a higher binding energy. It's that between two peaks of one sample, with one Fermi level, in the limit of few defects. A defect that moves the Fermi level also moves all the peaks together, which isn't counted. A charged defect's own potential is counted, with no screening by free carriers or by a nearby defect of the other sign. The initial-state part is from the Kohn–Sham core level in the ground state, and the screening part is the rest, which is negative where the electrons screen the hole better than at the reference. The final state is the one that an SCF with a closed shell reached, and there are no satellites, widths or intensities. Few atoms lie beside a dilute defect, so a shift doesn't show that its peak could be seen. A small v is a vacancy.", "lab_check": "This method missed its lab check, whose mark was a mean miss of 25%. On 36 shifts of a host's atom with one or two known bonds changed, r²SCAN's mean miss was 0.63 eV, or 56% of the measured shifts' mean size (59% in HSE06 and 52% in PBEsol). Of the 34 that were measured at 0.3 eV or more, it gave 33 the right sign and 1 almost no shift, but it gave the smaller shift of Si–H in silicon the wrong sign. All are lines of O, C, Si, Ge or As, so no metal's line was checked, and none was measured at a lone defect in a bulk crystal. They are of the same bond at a surface, at an interface or in a film, where its strain, screening and charge differ. Our shift was too large in 13 of the 14 where our defect was charged (mostly O–H), and too small in 15 of the 22 where it was neutral. On 6 shifts between two forms of a guest, mostly in heavily doped or implanted samples, r²SCAN's mean miss was 2.55 eV (89%), with every sign right. Most of that miss is from two shifts in SiO₂ between forms of opposite charge, which it made about 2.5 times too large.", "known_error": "In our tests in r²SCAN, a cell about twice as large moved 35 shifts at 16 charged defects by a mean 0.02 eV (1.5% of their mean size) and at most 0.08, and 12 shifts at 6 neutral ones by a mean 0.04 eV (6%) and at most 0.15, at a deep defect in silicon. A cutoff of 600 eV with harder PAW files for the light elements moved 20 shifts by a mean 0.01 eV (0.7%). Like atoms' core levels in the perfect cells differ by up to 0.04 eV, and mostly by under 0.01, so a shift of under 0.1 eV means little. Searching 61 defects again, with three times the random moves, found a lower state at 7 of their 183 stable charges (4%).", "notes": ["Any electrons in the empty site are counted in its neighbours' Bader charges, and can be shared out unevenly among like atoms, so only their sum is reliable.", "In our tests on a few gas molecules, this PAW file for Hf, with its frozen core, made Hf 4f shifts from the HfO₂ molecule's line about 0.3 eV (19%) larger than all-electron ΔSCF's in PySCF."], "lines": [{"line": "Hf 4f", "atom": "Hf1", "which": "the defect's own Hf", "neighbours_in_r²SCAN": "5 O at 2.07 to 2.19 Å", "Bader_charge_in_r²SCAN_e": 1.68, "against": "the line of Hf_Y(+1) in the same crystal", "shift_eV": {"r²SCAN": -0.73, "HSE06": -0.75, "PBEsol": -0.56}, "agreement_between_methods": "The three methods agree on the sign. They span 0.19 eV, or 28% of their mean size.", "parts_in_r²SCAN_eV": {"initial_state": -0.17, "screening": -0.56}, "alignment_and_images_included_in_r²SCAN_eV": -0.03, "reference_sites_in_r²SCAN": [{"neighbours": "6 O at 2.09 to 2.19 Å", "Bader_charge_e": 2.6}]}, {"line": "O 1s", "atom": "O4", "which": "the O whose bonds the defect changes most, or one of several such, which is on or near a site of its own, 2.1 Å from the nearest part of the defect", "neighbours_in_r²SCAN": "1 Hf at 2.09 Å and 3 Y at 2.30 to 2.37 Å", "Bader_charge_in_r²SCAN_e": -1.43, "against": "the line of O in the perfect crystal", "shift_eV": {"r²SCAN": 0.54, "HSE06": 0.58, "PBEsol": 0.53}, "agreement_between_methods": "The three methods agree on the sign. They span 0.05 eV, or 9% of their mean size.", "parts_in_r²SCAN_eV": {"initial_state": 0.68, "screening": -0.14}, "alignment_and_images_included_in_r²SCAN_eV": 0.23, "reference_sites_in_r²SCAN": [{"neighbours": "4 Y at 2.25 to 2.33 Å", "Bader_charge_e": -1.47}]}, {"line": "Y 3d", "atom": "Y7", "which": "the Y whose bonds the defect changes most, or one of several such, which is on or near a site of its own, 2.3 Å from the nearest part of the defect", "neighbours_in_r²SCAN": "5 O at 2.22 to 2.32 Å", "Bader_charge_in_r²SCAN_e": 2.04, "against": "the line of Y on the same kind of site in the perfect crystal", "shift_eV": {"r²SCAN": -0.01, "HSE06": -0.03, "PBEsol": 0.04}, "shift_from_the_mean_line_of_all_its_sites_eV": {"r²SCAN": -0.04, "HSE06": -0.06, "PBEsol": 0.02}, "agreement_between_methods": "The three methods agree that it's within 0.1 eV of zero. They span 0.07 eV.", "parts_in_r²SCAN_eV": {"initial_state": 0.34, "screening": -0.35}, "alignment_and_images_included_in_r²SCAN_eV": 0.23, "reference_sites_in_r²SCAN": [{"share": 0.25, "neighbours": "6 O at 2.28 Å", "Bader_charge_e": 2.21, "shift_from_the_mean_eV": 0.08}, {"is_this_atom's": true, "share": 0.75, "neighbours": "6 O at 2.25 to 2.33 Å", "Bader_charge_e": 2.2, "shift_from_the_mean_eV": -0.03}]}], "structure_in_r²SCAN": {"shape": "One Hf lies on a 6-fold site of Y, with 5 O at 2.07 to 2.19 Å. A 4-fold site of O is empty, 2.36 Å from the Hf. The site of Y that holds Hf is of kind 2 of 2, which has 6 O at 2.25 to 2.33 Å in the perfect crystal.", "largest_force_eV_per_Å": 0.03, "triplet_above_the_closed_shell_at_this_structure_and_k_point_eV": 1.07, "nearest_and_most_shifted_atoms": {"columns": "atom, x, y and z (Å from the defect's middle), Bader charge (e), and initial-state shift (eV; Hf 4f, O 1s and Y 3d) from its own site in the perfect crystal, or for one of the defect's own atoms from its reference", "rows": ["Hf1 0.425 0.717 0.837 +1.68 -0.17", "O2 1.918 1.641 -0.263 -1.44 +0.65", "O3 1.922 -0.277 1.868 -1.44 +0.64", "O4 -0.347 1.987 2.305 -1.43 +0.68", "O5 -0.816 2.001 -0.414 -1.46 +0.63", "O6 -0.816 -0.711 1.944 -1.46 +0.58", "Y7 0.779 -2.357 -1.894 +2.04 +0.34", "Y8 -1.958 0.685 -1.901 +2.08 +0.36", "Y9 -1.929 -1.995 0.451 +2.10 +0.33", "O10 -0.529 -3.540 -0.393 -1.48 +0.30", "O11 -3.263 -0.384 -0.391 -1.47 +0.30", "O12 1.896 -0.747 -2.945 -1.48 +0.23", "O13 -0.860 -3.148 -3.257 -1.47 +0.19", "Y14 0.725 -1.631 3.414 +2.20 +0.37", "O15 -0.554 1.712 -3.354 -1.47 +0.26", "Y16 -1.931 0.669 3.430 +2.21 +0.36", "Y17 -1.921 3.311 1.118 +2.20 +0.37", "Y18 0.720 2.944 -1.865 +2.20 +0.38"]}, "references": {"Hf_Y(+1)": "One Hf lies on a 6-fold site of Y, with 6 O at 2.09 to 2.19 Å. The site of Y that holds Hf is of kind 2 of 2, which has 6 O at 2.25 to 2.33 Å in the perfect crystal."}, "primitive_cell_Å": ["5.3045 5.3045 5.3045", "5.3045 -5.3045 -5.3045", "-5.3045 5.3045 -5.3045"], "supercell_matrix": [[-1, 1, 0], [0, -1, 1], [1, 2, 1]], "nearest_image_Å": 15}, "run_times": ["r²SCAN relaxation in VASP, with core levels and a triplet's single point, 2 runs (159 to 160 atoms): 882 to 2,427 s each on 16 vCPUs (AMD EPYC).", "r²SCAN relaxation of the perfect cell in VASP, with core levels and Bader charges (160 atoms): 566 s on 16 vCPUs (AMD EPYC).", "r²SCAN single point in VASP, and its Bader charges in critic2, 3 runs (159 to 160 atoms): 401 to 779 s each on 16 vCPUs (AMD EPYC, Intel Xeon).", "r²SCAN single points without a core hole and with each, in VASP, from a semilocal warm-up, 4 runs (159 to 160 atoms): 897 to 3,636 s each on 16 vCPUs (AMD EPYC, Intel Xeon).", "HSE06 single point without a core hole, in VASP, from a semilocal warm-up, 3 runs (159 to 160 atoms): 3,757 to 4,223 s each on 16 vCPUs (AMD EPYC, Intel Xeon).", "HSE06 single point with a core hole, in VASP, from a semilocal warm-up, 7 runs (159 to 160 atoms): 2,301 to 4,129 s each on 16 vCPUs (AMD EPYC, Intel Xeon).", "PBEsol single points without a core hole and with each, in VASP, from a semilocal warm-up, 4 runs (159 to 160 atoms): 484 to 1,552 s each on 16 vCPUs (AMD EPYC, Intel Xeon).", "PBEsol single point without a core hole, in VASP, from a semilocal warm-up (160 atoms): 256 s on 16 vCPUs (AMD EPYC)."]}